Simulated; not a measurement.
{"reaction": "[Fe(H₂O)₆]²⁺ + C₂H₈N₂ ⇌ [Fe(C₂H₈N₂)(H₂O)₄]²⁺ + 2 H₂O", "what": "Binding of C₂H₈N₂, to give Fe(II) with 1 × ethylenediamine, at a net charge of +2", "ligand": {"name": "ethylenediamine", "as_a_neutral_molecule": "C₂H₈N₂", "SMILES_without_its_movable_protons,_and_with_its_donors_numbered": "[NH2:1]CC[NH2:2]"}, "about": "An equilibrium in water at 25 °C and infinite dilution, of the sort that decides what wet etches, cleans and polishes dissolve and keep in solution. A complex here has one central atom, and is given in its lowest form found, with whatever number of bound waters that has. Ions and ligands are crossed to fill series, so many of these species would really precipitate, polymerise or react further, or form too slowly to be seen, and none of that is considered.", "series": ["Binding of C₂H₈N₂, to give M(II) with 1 × ethylenediamine, at a net charge of +2", "Binding of L, with a charge of 0, to give Fe(II) with 1 × L, at a net charge of +2", "Binding of C₂H₈N₂, to give Fe(II) with n × ethylenediamine, at a net charge of +2"], "method": {"solvent": "There are two models of the water, both inside a continuum. The fuller one gives each solute 12 explicit outer waters, beyond any that are bound to its centre. The other has no outer waters. The continuum has no hydrogen bonds, and hydrates small or highly charged ions too weakly, so without outer waters a reaction that neutralises charge is often too favourable by many powers of ten.", "structures": "The learned potential OrbMol-v2, with a cheap continuum and corrections from DFT, searched the number of bound waters, the donors, the protons' places, the shape and the conformation. The lowest forms were then relaxed in B3LYP-D4 by PySCF, in C-PCM water with SMD's radii, with def2-SVP on H to F, def2-TZVP on heavier atoms (less the main groups' f functions), and diffuse functions on N, chalcogens and halogens. They were ranked by their free energy in ωB97M-V, the main method, less 8 kJ/mol for each bound water, which is our estimate of its gain from outer waters. The lowest was given outer waters, as were any close second and any likely form with one or two more bound waters, which may last only among outer ones. The lowest of those was then taken, by that method and the potential's vibrations, or by DFT's own where those were in doubt. It's used in every method. The model with no outer waters uses the form from which that cluster was begun, which needn't be its own lowest. Except under its clusters, a species is described below as it is with no outer waters.", "outer_waters": "The learned potential searched about 250 arrangements of the outer waters on that form, and B3LYP-D4 relaxed the whole of the likeliest cluster in which the solute keeps its protons and ligands. Its vibrations are from one-sided differences of DFT's forces, less the potential's estimate of their anharmonic error. A solute X has the chemical potential of X(H₂O)₁₂, less that of (H₂O)₁₂ at a twelfth of the liquid's concentration. One minimum so stands for the liquid's many arrangements. Bound waters may come off as it relaxes, which leaves more than 12 outer ones, and those further ones are subtracted at water's own chemical potential. The solute's conformation isn't searched again among the waters, so it may keep an inner hydrogen bond that they would really open. A free ligand, or an ion with only water's ligands, usually has the mean of two or three independent searches. Any CCSD(T) value with outer waters is ωB97M-V's, plus what CCSD(T) changes in the reaction without them, in which each proton is for this counted as H₃O⁺ less H₂O. There is none if a species has another form among the waters.", "free_energies": "All methods share the terms for nuclear motion: a rigid rotor with B3LYP-D4's unscaled harmonic vibrations, from differences of its forces, with Grimme's free-rotor entropy for modes under about 100 cm⁻¹. Small imaginary wavenumbers, which waters' nearly free turns often give, count as real. The terms include the spin's multiplicity and the symmetry number, which for a complex and its clusters is that of its donors on the nearest ideal polyhedron, halved if it's chiral and its ligand isn't. A linear complex has the whole molecule's, if that is larger. Other forms, conformers and orbital degeneracy aren't counted. Solutes are at 1 mol/L, and water is the pure liquid.", "energies": "Final energies are single points by PySCF, in the def2-TZVPD basis with density fitting, in SMD's continuum of water at 25 °C, with SMD18's radii for Br and I and at least 2 Å for each metal. Elements past Kr have def2's scalar-relativistic core potentials, and there is no other relativity, no spin–orbit coupling and no counterpoise correction. The second continuum is C-PCM, with 1.2 times the van der Waals radii (1.32 Å for H, and at least 2.4 Å for metals) and no surface tensions. The values in a vacuum are on the same structures. There most ions with two or more negative charges don't bind their last electrons, which only the basis holds in. Open shells are unrestricted. Several fillings of the centre's open shell were tried where its levels lie close.", "water": "With outer waters, a water molecule's chemical potential is the step from (H₂O)₁₂ to (H₂O)₁₃, by the means of about 16 searches of each. Without them, it's that of one molecule in the continuum, at 55.34 mol/L.", "properties": "Charges, spins and Wiberg's bond orders are of ωB97M-V's orbitals in SMD, in intrinsic atomic orbitals that are built on the free atoms' Hartree–Fock orbitals. The frontier levels are that calculation's too, where the lowest empty one is often a diffuse state, and the dipole is about the centre of mass.", "tests": "Of 464 species that were searched again with twice the starts, 13 came out over 14 kJ/mol lower with outer waters, which is 2.5 powers of ten in a constant, and 13 as much higher. The largest fall was 25 kJ/mol. Of 925 searches of outer waters on ions that had several, 1 ended over 25 kJ/mol above their middle one, or the lower of two. Such a stray is left out, but wouldn't be noticed in a complex with a ligand, which nearly always has only one. In 189 reactions with no outer waters, ωB97M-V/def2-QZVPPD was 2.9 kJ/mol from the main method on average (4.2% of their free energies' mean size). In 189 reactions with no outer waters, ωB97M-V by Psi4 was 0.9 kJ/mol from the main method on average (1.3% of their free energies' mean size).", "runs": "The runs below include those on rival forms, whose warnings needn't apply to the forms that are used."}, "doubts": ["Some of these results are doubtful; see the notes after them."], "results": [{"model": "with 12 outer waters", "equation": "[Fe(H₂O)₆]²⁺ + C₂H₈N₂ ⇌ [Fe(C₂H₈N₂)(H₂O)₄]²⁺ + 2 H₂O", "known_error": "Against 553 binding constants that were measured, or follow from measured constants, ωB97M-V's values with 12 outer waters were 2.5 powers of ten off on average (50% of their mean size), with a mean error of +1.8. The other methods' average misses were: PBE0-D3(BJ) 3.3, r²SCAN-D4 2.9, CCSD(T) 2.5 (on 131). Between like-charged cases that differ only in the ion or the ligand, the 2741 changes were off by 67% of their measured mean size, and 92% of the 1754 of a power of ten or more had the right sign. Within one oxidation state, the 2708 changes were off by 67% of their measured mean size, and 92% of the 1736 of a power of ten or more had the right sign. The check of ωB97M-V, whose marks were 2 powers of ten, 50% and 85%, was missed. For the 172 with a ligand that we class, like this one, as binding by two donors, the mean error was +2.3, with a standard deviation of 1.8. For the 78 with this case's charges, the mean error was +2.4, with a standard deviation of 1.8. For the 8 with this ion, the mean error was +4.6, with a standard deviation of 3.8. For the 21 with this ligand, the mean error was +2.8, with a standard deviation of 1.6.", "scatter": "Independent searches of one solute's outer waters scatter by about 6 kJ/mol, which here is a standard deviation of about 1.3 in the value.", "log₁₀ K of binding": {"ωB97M-V": 8.3, "PBE0-D3(BJ)": 9.7, "r²SCAN-D4": 8.2}, "agreement": "The 3 methods agree in sign, and span 1.5, or 18% of ωB97M-V's value. They share the structures and the model of the water, whose errors aren't in that spread."}, {"model": "with no outer waters", "equation": "[Fe(H₂O)₆]²⁺ + C₂H₈N₂ ⇌ [Fe(C₂H₈N₂)(H₂O)₄]²⁺ + 2 H₂O", "known_error": "Against 553 binding constants that were measured, or follow from measured constants, ωB97M-V's values with no outer waters were 9.3 powers of ten off on average (185% of their mean size), with a mean error of +9.3. The other methods' average misses were: PBE0-D3(BJ) 10.0, r²SCAN-D4 10.1, LC-ωPBE-D3(BJ) 10.4, CCSD(T) 9.1 (on 188). Between like-charged cases that differ only in the ion or the ligand, the 2741 changes were off by 121% of their measured mean size, and 93% of the 1754 of a power of ten or more had the right sign. Within one oxidation state, the 2708 changes were off by 120% of their measured mean size, and 93% of the 1736 of a power of ten or more had the right sign. The check of ωB97M-V, whose marks were 2 powers of ten, 50% and 85%, was missed. For the 172 with a ligand that we class, like this one, as binding by two donors, the mean error was +9.8, with a standard deviation of 4.6. For the 78 with this case's charges, the mean error was +4.3, with a standard deviation of 3.5. For the 8 with this ion, the mean error was +8.9, with a standard deviation of 8.7. For the 21 with this ligand, the mean error was +5.5, with a standard deviation of 1.2.", "log₁₀ K of binding": {"ωB97M-V": 10.2, "PBE0-D3(BJ)": 11.4, "r²SCAN-D4": 10.5, "LC-ωPBE-D3(BJ)": 12.7}, "agreement": "The 4 methods agree in sign, and span 2.5, or 25% of ωB97M-V's value. They share the structures and the model of the water, whose errors aren't in that spread.", "in_another_continuum": {"ωB97M-V in C-PCM": 12.4}}], "free_energy's_parts_kJ_per_mol": {"ωB97M-V energy in a vacuum": -109.5, "ωB97M-V SMD solvation": 56.7, "B3LYP-D4 nuclear motion, with spin and symmetry": -5.2, "total with no outer waters": -58.0, "ωB97M-V change to the model with outer waters": 10.7, "total with 12 outer waters": -47.3}, "species": [{"species": "[Fe(H₂O)₆]²⁺", "spin": "quintet", "spins_tried": ["quintet"], "ωB97M-V_⟨S²⟩": 6.005, "coordination_number": 6, "shape": "octahedral", "bonds_to_the_centre": [{"donor": "H₂O", "B3LYP-D4_lengths_Å": [2.141, 2.148, 2.154, 2.154, 2.155, 2.157], "ωB97M-V_bond_orders": [0.17, 0.17, 0.16, 0.16, 0.16, 0.16]}], "ωB97M-V_charges_e": {"Fe": 1.45, "H₂O, on average": 0.09}, "ωB97M-V_spin_on_the_centre": 3.8, "most_positive_proton": {"on": "O", "ωB97M-V_charge_e": 0.437, "B3LYP-D4_bond_length_Å": 0.971}, "ωB97M-V_levels_eV": {"highest filled": -8.986, "lowest empty": 0.289}, "ωB97M-V_dipole_D": 6.34, "ωB97M-V_SMD_solvation_energy_kJ_per_mol": -913.9, "B3LYP-D4_zero_point_energy_kJ_per_mol": 380.4, "symmetry_number": 24, "searched": {"relaxations by the learned potential": 264, "constitutions ranked by DFT": 10, "forms that DFT began to relax": 6}, "other_forms": [{"form": "[Fe(H₂O)₅]²⁺", "spin": "quintet", "shape": "trigonal bipyramidal", "donors": {"H₂O": 5}, "free_energy_above_it_with_no_outer_waters_kJ_per_mol": {"ωB97M-V": 20.1, "PBE0-D3(BJ)": 16.0, "r²SCAN-D4": 21.0, "LC-ωPBE-D3(BJ)": 14.2}}], "its_clusters_with_outer_waters": [{"hydrogen_bonds_given_to_the_outer_waters": 12, "hydrogen_bonds_taken_from_them": 2, "ωB97M-V_charge_on_them_e": 0.67, "B3LYP-D4_bonds_to_the_centre_Å": {"H₂O": [2.131, 2.146, 2.166, 2.175, 2.197, 2.209]}, "ωB97M-V_chemical_potential_less_that_with_no_outer_waters_kJ_per_mol": -25.3}, {"hydrogen_bonds_given_to_the_outer_waters": 11, "hydrogen_bonds_taken_from_them": 3, "ωB97M-V_charge_on_them_e": 0.6, "B3LYP-D4_bonds_to_the_centre_Å": {"H₂O": [2.154, 2.155, 2.157, 2.172, 2.178, 2.193]}, "ωB97M-V_chemical_potential_less_that_with_no_outer_waters_kJ_per_mol": -16.6}, {"hydrogen_bonds_given_to_the_outer_waters": 12, "hydrogen_bonds_taken_from_them": 3, "ωB97M-V_charge_on_them_e": 0.61, "B3LYP-D4_bonds_to_the_centre_Å": {"H₂O": [2.089, 2.152, 2.157, 2.18, 2.237, 2.241]}, "ωB97M-V_chemical_potential_less_that_with_no_outer_waters_kJ_per_mol": -15.1}]}, {"species": "C₂H₈N₂", "spin": "singlet", "most_positive_proton": {"on": "N", "ωB97M-V_charge_e": 0.289, "B3LYP-D4_bond_length_Å": 1.022}, "ωB97M-V_most_negative_donor's_charge_e": -0.72, "ωB97M-V_levels_eV": {"highest filled": -8.885, "lowest empty": 1.43}, "ωB97M-V_dipole_D": 0.48, "ωB97M-V_SMD_solvation_energy_kJ_per_mol": -39.3, "B3LYP-D4_zero_point_energy_kJ_per_mol": 288.7, "symmetry_number": 2, "searched": {"relaxations by the learned potential": 132, "constitutions ranked by DFT": 1, "forms that DFT began to relax": 5}, "its_clusters_with_outer_waters": [{"hydrogen_bonds_given_to_the_outer_waters": 0, "hydrogen_bonds_taken_from_them": 2, "ωB97M-V_charge_on_them_e": -0.24, "ωB97M-V_chemical_potential_less_that_with_no_outer_waters_kJ_per_mol": 13.5}, {"hydrogen_bonds_given_to_the_outer_waters": 1, "hydrogen_bonds_taken_from_them": 2, "ωB97M-V_charge_on_them_e": -0.2, "ωB97M-V_chemical_potential_less_that_with_no_outer_waters_kJ_per_mol": 15.6}, {"hydrogen_bonds_given_to_the_outer_waters": 1, "hydrogen_bonds_taken_from_them": 2, "ωB97M-V_charge_on_them_e": -0.24, "ωB97M-V_chemical_potential_less_that_with_no_outer_waters_kJ_per_mol": 13.2}]}, {"species": "[Fe(C₂H₈N₂)(H₂O)₄]²⁺", "spin": "quintet", "spins_tried": ["quintet"], "ωB97M-V_⟨S²⟩": 6.006, "coordination_number": 6, "shape": "octahedral", "opposite_each_other": ["H₂O and H₂O", "H₂O and amine N of C₂H₈N₂", "H₂O and amine N of C₂H₈N₂"], "bonds_to_the_centre": [{"donor": "amine N of C₂H₈N₂", "B3LYP-D4_lengths_Å": [2.182, 2.186], "ωB97M-V_bond_orders": [0.21, 0.2]}, {"donor": "H₂O", "B3LYP-D4_lengths_Å": [2.166, 2.178, 2.19, 2.192], "ωB97M-V_bond_orders": [0.16, 0.15, 0.14, 0.14]}], "ωB97M-V_charges_e": {"Fe": 1.41, "C₂H₈N₂": 0.25, "H₂O, on average": 0.09}, "ωB97M-V_spin_on_the_centre": 3.78, "most_positive_proton": {"on": "O", "ωB97M-V_charge_e": 0.435, "B3LYP-D4_bond_length_Å": 0.971}, "ωB97M-V_levels_eV": {"highest filled": -8.653, "lowest empty": 0.462}, "ωB97M-V_dipole_D": 2.6, "ωB97M-V_SMD_solvation_energy_kJ_per_mol": -835.0, "B3LYP-D4_zero_point_energy_kJ_per_mol": 553.8, "symmetry_number": 2, "searched": {"relaxations by the learned potential": 528, "constitutions ranked by DFT": 42, "forms that DFT began to relax": 10}, "other_forms": [{"form": "[Fe(C₂H₈N₂)(H₂O)₃]²⁺", "spin": "quintet", "shape": "trigonal bipyramidal", "donors": {"amine N of C₂H₈N₂": 2, "H₂O": 3}, "free_energy_above_it_with_no_outer_waters_kJ_per_mol": {"ωB97M-V": 16.1, "PBE0-D3(BJ)": 12.2, "r²SCAN-D4": 16.1, "LC-ωPBE-D3(BJ)": 11.1}}, {"form": "[Fe(C₂H₈N₂)(H₂O)₅]²⁺", "spin": "quintet", "shape": "octahedral", "donors": {"amine N of C₂H₈N₂": 1, "H₂O": 5}, "free_energy_above_it_with_no_outer_waters_kJ_per_mol": {"ωB97M-V": 36.5, "PBE0-D3(BJ)": 33.3, "r²SCAN-D4": 30.5, "LC-ωPBE-D3(BJ)": 41.0}}], "B3LYP-D4_harmonic_wavenumbers_cm⁻¹": "54 59 74 83 92 107 112 115 118 124 132 161 176 219 240 244 278 291 304 316 328 335 340 356 416 470 489 498 511 531 542 611 871 880 964 1009 1017 1071 1094 1124 1270 1303 1334 1385 1419 1457 1464 1578 1579 1580 1585 1586 1590 3048 3052 3099 3111 3475 3478 3548 3550 3752 3753 3756 3758 3828 3830 3834 3835", "B3LYP-D4_atoms_Å": "Fe 0.000 0.000 0.000; N 0.509 1.958 -0.819; C -0.730 2.767 -0.811; C -1.484 2.537 0.492; N -1.775 1.095 0.656; H 0.897 1.911 -1.763; H 1.225 2.406 -0.240; H -0.519 3.841 -0.939; H -1.350 2.444 -1.662; H -0.861 2.855 1.343; H -2.403 3.145 0.505; H -2.042 0.897 1.623; H -2.581 0.834 0.082; O -0.651 -1.887 0.841; O 1.858 -0.863 -0.739; O -0.987 -0.614 -1.859; O 0.983 0.378 1.920; H -0.771 -1.929 1.804; H -1.446 -2.295 0.461; H 1.780 -1.495 -1.472; H 2.430 -1.294 -0.084; H -1.279 0.090 -2.460; H -0.541 -1.268 -2.420; H 1.803 -0.100 2.122; H 1.155 1.303 2.160", "its_clusters_with_outer_waters": [{"hydrogen_bonds_given_to_the_outer_waters": 9, "hydrogen_bonds_taken_from_them": 4, "ωB97M-V_charge_on_them_e": 0.36, "B3LYP-D4_bonds_to_the_centre_Å": {"amine N of C₂H₈N₂": [2.182, 2.206], "H₂O": [2.178, 2.202, 2.211, 2.228]}, "ωB97M-V_chemical_potential_less_that_with_no_outer_waters_kJ_per_mol": -12.2}], "the_first_cluster's_B3LYP-D4_atoms_Å": "Fe 0.000 0.000 0.000; N 0.189 2.137 -0.514; C -1.177 2.672 -0.671; C -2.065 2.135 0.444; N -2.037 0.657 0.424; H 0.734 2.304 -1.360; H 0.671 2.640 0.234; H -1.193 3.774 -0.665; H -1.564 2.339 -1.647; H -1.678 2.467 1.419; H -3.089 2.528 0.337; H -2.387 0.279 1.307; H -2.660 0.301 -0.305; O -0.703 -2.044 0.417; O 2.070 -0.622 -0.269; O -0.281 -0.553 -2.122; O 0.681 0.402 2.083; H -0.980 -2.260 1.345; H -1.485 -2.197 -0.167; H 2.152 -1.276 -1.005; H 2.375 -1.070 0.565; H -0.117 0.181 -2.773; H 0.365 -1.259 -2.349; H 1.341 -0.304 2.301; H 1.204 1.244 2.106; O 2.246 2.625 1.891; H 2.869 2.781 2.617; H 2.800 2.367 1.115; O -2.503 -2.144 -1.643; H -3.331 -1.653 -1.526; H -1.865 -1.491 -2.007; O 1.745 -2.453 -2.242; H 2.340 -2.776 -2.935; H 1.534 -3.221 -1.659; O 4.959 -1.347 3.504; H 5.693 -1.114 2.913; H 4.967 -0.654 4.183; O 1.252 -3.919 2.620; H 1.189 -4.172 1.676; H 0.373 -3.532 2.826; O 3.441 1.726 -0.450; H 4.397 1.570 -0.435; H 3.024 0.828 -0.419; O -1.234 -2.633 2.995; H -1.354 -1.729 3.391; H -2.041 -3.128 3.199; O 2.578 2.589 -2.938; H 2.536 3.557 -2.910; H 2.919 2.320 -2.051; O -1.422 -0.043 3.754; H -0.642 0.229 3.209; H -1.188 0.178 4.668; O 0.287 1.402 -3.884; H -0.394 2.091 -3.914; H 1.100 1.858 -3.553; O 2.543 -1.556 2.192; H 3.405 -1.485 2.665; H 2.157 -2.443 2.405; O 0.925 -4.131 -0.235; H 0.378 -4.887 -0.500; H 0.285 -3.403 -0.029"}], "notes_on_the_results": {"doubts": ["C₂H₈N₂: In a cluster with outer waters: It has an imaginary wavenumber of 102i cm⁻¹, which was counted as real, so it may not be a minimum."]}, "run_times": ["a search by a learned potential (OrbMol-v2, with a cheap continuum), with single points by B3LYP-D4 in C-PCM water in PySCF, 4 runs (3 to 31 atoms): 18 to 792 s each on 8 vCPUs (AMD EPYC).", "relaxation of the likeliest forms by B3LYP-D4 in C-PCM water, in PySCF, 4 runs (19 to 22 atoms): 147 to 1,075 s each on 8 vCPUs (AMD EPYC, Intel Xeon).", "a search by a learned potential (OrbMol-v2, with a cheap continuum), with single points and forces by B3LYP-D4 in C-PCM water in PySCF, 3 runs (22 to 31 atoms): 222 to 1,036 s each on 8 vCPUs (AMD EPYC).", "relaxation of the likeliest forms by B3LYP-D4 in C-PCM water, in PySCF, 2 runs (3 to 12 atoms): 17 to 76 s each on 4 vCPUs (AMD EPYC).", "vibrations by B3LYP-D4 in C-PCM water, in PySCF, 2 runs (3 to 12 atoms): 5 to 132 s each on 4 vCPUs (AMD EPYC).", "def2-TZVPD single points in PySCF, in four functionals in SMD water, and in ωB97M-V also in C-PCM and a vacuum, 15 runs (3 to 28 atoms): 11 to 1,386 s each on 4 vCPUs (AMD EPYC).", "vibrations by B3LYP-D4 in C-PCM water, in PySCF, 6 runs (16 to 28 atoms): 232 to 1,533 s each on 16 vCPUs (AMD EPYC, Intel Xeon).", "a search of outer waters by a learned potential (OrbMol-v2, with a cheap continuum), 7 runs (48 to 61 atoms): 456 to 1,347 s each on 32 vCPUs (AMD EPYC, Intel Xeon).", "relaxation with outer waters by B3LYP-D4 in C-PCM water, in PySCF, 6 runs (48 to 55 atoms): 734 to 2,263 s each on 16 vCPUs (AMD EPYC, Intel Xeon).", "vibrations with outer waters by B3LYP-D4 in C-PCM water, in PySCF, 16 runs (48 to 61 atoms): 1,394 to 2,458 s each on 32 vCPUs (AMD EPYC, Intel Xeon).", "def2-TZVPD single points in PySCF, in three functionals in SMD water, 6 runs (48 to 55 atoms): 549 to 1,349 s each on 16 vCPUs (AMD EPYC, Intel Xeon).", "relaxation of the likeliest forms by B3LYP-D4 in C-PCM water, in PySCF (28 atoms): 2,431 s on 16 vCPUs (AMD EPYC).", "relaxation with outer waters by B3LYP-D4 in C-PCM water, in PySCF (61 atoms): 1,264 s on 32 vCPUs (AMD EPYC).", "def2-TZVPD single points in PySCF, in three functionals in SMD water (61 atoms): 1,151 s on 32 vCPUs (AMD EPYC)."]}